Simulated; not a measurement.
{"formula": "C4H2F2N2O3", "space_group": "P2_12_12_1", "property": "band gap under pressure", "method": {"name": "r²SCAN+rVV10, from cells of slightly less and more volume with the shape and atoms relaxed, at 0 K", "program": "dft", "known_error": "In our tests of r²SCAN on nine mostly stiff crystals without moments, the gap's dE/d ln V was on average 1.0 eV from the measured one and its dE/dP 7 meV per GPa, though a soft crystal's error per GPa can be many times that."}, "notes": ["Its molecules, chains or layers are only weakly bound to one another, so the modulus, and any slope per GPa, is rough.", "The remaining notes are on the crystal's structure and ground state.", "In a crystal of molecules, the gap in r²SCAN+rVV10 was typically 35 to 45% narrower than by G₀W₀ in our tests."], "caution": "Some of these results are doubtful; see the notes after them.", "values": {"gap_slope_with_pressure_meV_per_GPa": -36.8, "gap_slope_with_log_volume_eV": 0.5, "least_direct_gap_slope_with_log_volume_eV": 0.05, "hydrostatic_bulk_modulus_GPa": 13.7}, "structure": {"cell": {"a": 6.437, "b": 7.722, "c": 10.728}, "sites": [["C", "4a", 0.001, 0.1627, 0.0757], ["C", "4a", 0.1514, 0.2028, 0.1825], ["C", "4a", 0.1519, 0.9079, 0.6893], ["C", "4a", 0.1786, 0.884, 0.0507], ["H", "4a", 0.0494, 0.1512, 0.6444], ["H", "4a", 0.0961, 0.454, 0.5281], ["O", "4a", 0.0025, 0.8622, 0.7497], ["O", "4a", 0.1317, 0.7661, 0.454], ["O", "4a", 0.1827, 0.7427, 0.0012], ["N", "4a", 0.019, 1.0001, 0.0281], ["N", "4a", 0.1668, 0.0638, 0.6315], ["F", "4a", 0.0425, 0.1667, 0.2893], ["F", "4a", 0.1996, 0.3712, 0.1851]], "relaxed_in": "r²SCAN+rVV10", "starting_structure": "a measured one from the Crystallography Open Database"}, "ground_state": {"method": "r²SCAN+rVV10", "program": "dft", "energy_above_hull_meV_per_atom": 155, "band_gap_eV": 3.69, "magnetic_order": "none"}, "notes_on_the_results": {"notes": ["With 2% less and more volume (steps of 0.02 in ln V), and the shape and atoms relaxed, the pressure changes by +0.26 and −0.29 GPa, which is a bulk modulus of 13.7 GPa. Each 1% of volume changes a by 0.78%, b by −0.52% and c by 0.74%.", "The r²SCAN+rVV10 gap changes by −13 meV when squeezed and by +7 meV when stretched, so dE/d ln V is 0.50 eV and dE/dP is −36.8 meV per GPa. The two sides differ, so that slope is rough.", "The least direct gap changes by −3 meV when squeezed and by −1 meV when stretched, so its dE/d ln V is 0.05 eV and its dE/dP is −4.0 meV per GPa. The two sides differ, so that slope is rough.", "A slope of under 1 eV in the volume is within the method's error, so even its sign is unsure.", "The remaining notes are on the crystal's structure and ground state.", "Its volume ends 7% smaller than in the measured structure from which it began. The calculation leaves out thermal and zero-point expansion."]}, "run_times": {"this_property": ["r²SCAN+rVV10 relaxation in a fixed cell, 8 runs (52 atoms, 72 k-points): from 66 s (1 step) to 7.5 min (11 steps) on 16 vCPUs, summing to 29 min.", "r²SCAN+rVV10 single point with band energies, 3 runs (52 atoms, 24 k-points, bands at 35 k-points): 41 to 64 s each on 16 vCPUs, summing to 2.8 min.", "Together these used 8.6 vCPU-hours."]}}